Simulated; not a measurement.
{"formula": "Sc6Si2SbSe3", "space_group": "C2/m", "property": "relaxed structure and formation energy", "method": {"name": "r²SCAN", "program": "dft", "known_error": "On compounds other than oxides and halides in our tests, it missed measured formation enthalpies by 0.06 eV per atom and volumes by 1.6% on average. Its competing phases and elements may have used any of our builds. Put on one zero, their energies agreed within 0.13 meV per atom in nine of ten, but about one magnetic run in fifty ended in another state."}, "notes": ["A learned potential took the relaxation's first steps, and DFT finished it. No distortion of lower symmetry was looked for, except any that an order of spins or orbitals brings, so the crystal may be unstable against one.", "The values with spin–orbit coupling rest on a further run, with no atom moved. All the others leave it out.", "The hull is built from a list of measured and predicted phases of these elements, in the same method. Most of those were relaxed by a learned potential and then loosely by DFT, which in a few left the potential's cell as it was.", "In our tests the cohesive energies of 22 transition metals missed by 0.4 eV per atom on average, and a compound carries its elements' errors in proportion.", "The states at the Fermi level are averaged over about 0.1 eV.", "A label such as Sc1 counts that element's sites, in the structure's order.", "Our list of phases has no other structure of this formula, so none was compared."], "values": {"formation_energy_eV_per_atom": -1.377, "energy_above_hull_meV_per_atom": 40, "cohesive_energy_eV_per_atom": 5.01, "band_gap_eV": 0.0, "states_at_fermi_level_per_eV_per_atom": 0.22, "unenhanced_sommerfeld_coefficient_mJ_per_K2_per_mol_of_atoms": 0.51, "density_g_per_cm3": 4.41, "volume_Å3_per_atom": 21.48, "magnetic_order": "none", "formation_energy_with_spin_orbit_eV_per_atom": -1.377, "band_gap_with_spin_orbit_eV": 0.0, "states_at_fermi_level_with_spin_orbit_per_eV_per_atom": 0.22, "dimensions_of_bonding": 3, "is_polar": false, "nearest_neighbours_Å": {"Sc–Si": 2.67, "Sc–Se": 2.73, "Sc–Sb": 2.83}, "neighbours": {"Sc1": "3 Si (1 at 2.69 and 2 at 2.72 Å) and 3 Se (2 at 2.85 and 1 at 2.86 Å)", "Sc2": "2 Si at 2.70 Å, 3 Se (1 at 2.73 and 2 at 2.87 Å) and 1 Sb at 2.86 Å", "Sc3": "1 Si at 2.67 Å, 3 Se (2 at 2.73 and 1 at 2.86 Å) and 2 Sb at 2.83 Å", "Si": "6 Sc at 2.67 to 2.72 Å [octahedron]", "Sb": "6 Sc (4 at 2.83 and 2 at 2.86 Å) [octahedron, angles 86 to 94°]", "Se1": "6 Sc (4 at 2.73 and 2 at 2.86 Å) [SeSc₆ octahedron, angles 86 to 94°]", "Se2": "6 Sc at 2.73 to 2.87 Å [SeSc₆ octahedron, angles 85 to 93°]"}, "shortest_distances_of_other_pairs_Å": {"Sc–Sc": 3.74, "Si–Si": 3.88, "Sb–Sb": 3.91, "Si–Sb": 3.94}, "lowest_mixture_of_other_formulas": [{"formula": "Sc3SiSe2", "space_group": "C2/c", "share_of_atoms": 0.75, "formation_energy_eV_per_atom": -1.545, "structure_is_from": "Alexandria"}, {"formula": "ScSb", "space_group": "Fm-3m", "share_of_atoms": 0.167, "formation_energy_eV_per_atom": -1.121, "structure_is_from": "the Materials Project"}, {"formula": "ScSi", "space_group": "Cmcm", "share_of_atoms": 0.083, "formation_energy_eV_per_atom": -0.87, "structure_is_from": "the Materials Project"}], "energy_above_that_mixture_meV_per_atom": 40}, "structure": {"cell": {"a": 17.157, "b": 3.912, "c": 7.907, "beta": 103.74}, "sites": [["Sc", "4i", 0.1712, 0, 0.5761], ["Sc", "4i", 0.1717, 0, 0.1027], ["Sc", "4i", 0.4929, 0, 0.7376], ["Si", "4i", 0.3325, 0, 0.664], ["Sb", "2a", 0, 0, 0], ["Se", "2c", 0, 0, 0.5], ["Se", "4i", 0.3355, 0, 0.166]], "relaxed_in": "r²SCAN", "before_relaxation": {"source": "a calculated one from the Alexandria database", "space_group": "C2/m", "cell": {"a": 17.149, "b": 3.907, "c": 7.92, "beta": 103.69}, "sites": [["Sc", "4i", 0.1709, 0, 0.5769], ["Sc", "4i", 0.1721, 0, 0.1031], ["Sc", "4i", 0.4928, 0, 0.7363], ["Si", "4i", 0.3322, 0, 0.6633], ["Sb", "2a", 0, 0, 0], ["Se", "2c", 0, 0, 0.5], ["Se", "4i", 0.3359, 0, 0.1656]]}}, "notes_on_the_results": {"notes": ["Through its 3 Se, each Sc shares edges with 3 Sc, and corners with 9 Sc (Sc–Se–Sc 85 to 180°). That count leaves out Si and Sb.", "The formation energy is relative to hcp Sc (ferromagnetic in r²SCAN, unlike the real metal; the moments lower that metal by about 40 meV per Sc atom), diamond Si, rhombohedral Sb and trigonal Se.", "No lower state came from starting with parallel spins."]}, "run_times": {"relaxation_and_ground_state": ["The learned potential PET-MAD, first guess at the structure, which DFT may not use (12 atoms): 17 s on 4 vCPUs (Intel Xeon).", "r²SCAN single point, 2 runs (12 atoms): 11 s (135 k-points, light settings) and 14 s (36 k-points, spin-polarised) on 4 vCPUs (AMD EPYC).", "r²SCAN single point, 3 runs (12 atoms): from 5 s (135 k-points, spin-polarised, light settings) to 18 s (405 k-points) on 16 vCPUs, summing to 32 s.", "r²SCAN relaxation (12 atoms, 160 k-points, 4 steps): 9 s on 16 vCPUs (AMD EPYC).", "r²SCAN single point with band energies (12 atoms, 200 k-points, bands at 282 k-points): 10 s on 16 vCPUs (AMD EPYC).", "r²SCAN single point with density of states (12 atoms, 80 k-points, 640-point k-mesh for the density of states): 11 s on 16 vCPUs (AMD EPYC).", "r²SCAN+SOC single point with density of states (12 atoms, 80 k-points, 640-point k-mesh for the density of states): 47 s on 16 vCPUs (Intel Xeon).", "Together these used 32 vCPU-minutes."]}}